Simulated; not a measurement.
{"formula": "KBrF6", "space_group": "R-3m", "property": "electronic permittivity and Born charges", "method": {"name": "HSE06 perturbation theory, with the ions held, on the structure from r²SCAN", "program": "dft", "known_error": "In our tests of HSE06 on 19 crystals without moments, the electronic permittivity was typically 2% from the measured one, and at worst 35% too low."}, "notes": ["The indices and the reflectance, at normal incidence, hold well below the gap and above the vibrations, and the polarisability is by Clausius and Mossotti's relation. A single permittivity is a mean over directions, and the single index and the reflectance follow from the mean electronic permittivity. The principal indices are listed lowest first, and the birefringence is their spread.", "Tensors have x along a and y in the plane of a and b, and a Born tensor is that of the atom at its site's listed position, with a row for each direction of the field.", "The remaining notes are on the crystal's structure and ground state.", "The gap of a halide in r²SCAN is typically 25 to 35% too narrow, by our tests."], "caution": "Some of these results are doubtful; see the notes after them.", "structure": {"cell": {"a": 7.581, "c": 7.284}, "sites": [["K", "3a", 0, 0, 0], ["Br", "3b", 0, 0, 0.5], ["F", "18h", 0.1149, 0.8851, 0.6538]], "relaxed_in": "r²SCAN", "starting_structure": "a calculated one from the Materials Cloud three-dimensional crystals database, as copied in the data set Massive Atomic Diversity"}, "values": {"electronic_permittivity": 2.36, "refractive_index": 1.54, "principal_refractive_indices": [1.525, 1.525, 1.564], "birefringence": 0.039, "reflectance_below_the_gap": 0.045, "electronic_polarisability_Å3_per_formula_unit": 9.02, "electronic_permittivity_tensor": [[2.32, 0, 0], [0, 2.32, 0], [0, 0, 2.45]], "born_charges_e": [{"site": "K", "mean": 1.33, "tensor": [[1.3, 0, 0], [0, 1.3, 0], [0, 0, 1.39]]}, {"site": "Br", "mean": 4.64, "tensor": [[4.46, 0, 0], [0, 4.46, 0], [0, 0, 5.02]]}, {"site": "F", "mean": -1.0, "tensor": [[-1.28, 0.55, -0.81], [0.55, -0.64, 0.47], [-0.82, 0.47, -1.07]]}]}, "ground_state": {"method": "r²SCAN", "program": "dft", "energy_above_hull_meV_per_atom": 0, "magnetic_order": "none"}, "notes_on_the_results": {"notes": ["The structure's stability wasn't tested in HSE06. In r²SCAN a vibration at Γ is imaginary, at 42i cm⁻¹."]}, "run_times": {"this_property": ["HSE06 single point (8 atoms, 3×3×3 k-mesh): 4 s on 16 vCPUs (Intel Xeon).", "HSE06 DFPT permittivity and Born charges with their ground state (8 atoms, 3×3×3 k-mesh, further k-points of its own for the field's response): 10 s on 16 vCPUs (Intel Xeon).", "Together these used 3.7 vCPU-minutes."]}}